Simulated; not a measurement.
{"formula": "SrPdWO6", "space_group": "P312", "property": "electronic permittivity and Born charges", "method": {"name": "HSE06 perturbation theory, with the ions held, on the structure from r²SCAN", "program": "dft", "known_error": "In our tests of HSE06 on 19 crystals without moments, the electronic permittivity was typically 2% from the measured one, and at worst 35% too low."}, "notes": ["The indices and the reflectance, at normal incidence, hold well below the gap and above the vibrations, and the polarisability is by Clausius and Mossotti's relation. A single permittivity is a mean over directions, and the single index and the reflectance follow from the mean electronic permittivity. The principal indices are listed lowest first, and the birefringence is their spread.", "Tensors have x along a and y in the plane of a and b, and a Born tensor is that of the atom at its site's listed position, with a row for each direction of the field.", "The structure's stability wasn't tested in HSE06.", "The values leave out spin–orbit coupling.", "The remaining notes are on the crystal's structure and ground state.", "In our tests on compounds of Rh, Ir, Pd, Pt or Au with oxygen or a halogen, the gap in r²SCAN was typically 30 to 50% narrower than HSE06's, which may itself be too wide."], "values": {"electronic_permittivity": 4.73, "refractive_index": 2.18, "principal_refractive_indices": [1.771, 2.352, 2.352], "birefringence": 0.581, "reflectance_below_the_gap": 0.137, "electronic_polarisability_Å3_per_formula_unit": 16.7, "electronic_permittivity_tensor": [[5.53, 0, 0], [0, 5.53, 0], [0, 0, 3.14]], "born_charges_e": [{"site": "Sr", "mean": 2.89, "tensor": [[2.59, 0, 0], [0, 2.59, 0], [0, 0, 3.5]]}, {"site": "Pd", "mean": 3.29, "tensor": [[4.34, 0, 0], [0, 4.34, 0], [0, 0, 1.21]]}, {"site": "W", "mean": 7.05, "tensor": [[8.8, 0, 0], [0, 8.8, 0], [0, 0, 3.54]]}, {"site": "O", "mean": -2.21, "tensor": [[-1.41, 0.42, 0.67], [-0.42, -3.83, 0.57], [0.57, 0.22, -1.38]]}]}, "structure": {"cell": {"a": 5.215, "c": 5.342}, "sites": [["Sr", "1a", 0, 0, 0], ["Pd", "1d", "1/3", "2/3", 0.5], ["W", "1f", "2/3", "1/3", 0.5], ["O", "6l", 0.3824, 0.0112, 0.702]], "relaxed_in": "r²SCAN", "starting_structure": "a calculated one from the Alexandria database"}, "ground_state": {"method": "r²SCAN", "program": "dft", "energy_above_hull_meV_per_atom": 86, "magnetic_order": "none"}, "run_times": {"this_property": ["HSE06 single point (9 atoms, 4×4×4 k-mesh): 16 s on 16 vCPUs (Intel Xeon).", "HSE06 DFPT permittivity and Born charges with their ground state (9 atoms, 4×4×4 k-mesh, further k-points of its own for the field's response): 38 s on 16 vCPUs (Intel Xeon).", "Together these used 14 vCPU-minutes."]}}